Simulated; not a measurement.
{"formula": "Ca8BiSb5", "space_group": "I-4", "property": "electric field gradients and quadrupole couplings", "method": {"name": "r²SCAN+rVV10", "program": "dft", "known_error": "In our tests on 74 crystals, 83 quadrupole couplings of various elements lay typically 10% from the measured ones, and within 25% four times in five, though small ones can be far off."}, "notes": ["The gradients are for atoms at rest. Vzz is the tensor's principal value of largest size. A coupling is the size of eQVzz/h, for the isotope's tabulated quadrupole moment Q (Stone, IAEA, INDC(NDS)-0833, 2021, and for Bi arXiv:2503.19488). A site's number counts its element's sites in the structure's order. The gradients are calculated with harder PAW data than usual, which can change the gradients at elements other than Bi by about a tenth.", "Spin–orbit coupling is left out, which can move the gradients at and beside Bi and Sb. In our tests it moved some heavy elements' by next to nothing, and Bi's in Bi₂Se₃ by over half."], "caution": "The crystal's structure or ground state is in some doubt; see the notes after the results.", "values": {"sites": {"Ca1": {"Vzz_1e21_V_per_m2": -0.55, "asymmetry": 0.22, "isotope": "43Ca", "quadrupole_coupling_size_MHz": 0.541, "highest_NQR_line_MHz": 0.115}, "Ca2": {"Vzz_1e21_V_per_m2": -0.69, "asymmetry": 0.6, "isotope": "43Ca", "quadrupole_coupling_size_MHz": 0.68, "highest_NQR_line_MHz": 0.14}, "Bi": {"Vzz_1e21_V_per_m2": 13.8, "asymmetry": 0.0, "Vzz_axis": "along c", "isotope": "209Bi", "quadrupole_coupling_size_MHz": 141, "highest_NQR_line_MHz": 23.5}, "Sb1": {"Vzz_1e21_V_per_m2": 5.07, "asymmetry": 0.0, "isotope": "121Sb", "quadrupole_coupling_size_MHz": 66.6, "highest_NQR_line_MHz": 20.0}, "Sb2": {"Vzz_1e21_V_per_m2": 6.86, "asymmetry": 0.49, "isotope": "121Sb", "quadrupole_coupling_size_MHz": 90.1, "highest_NQR_line_MHz": 25.9}}}, "structure": {"cell": {"a": 9.467, "c": 9.431}, "sites": [["Ca", "8g", 0.0745, 0.1783, 0.3048], ["Ca", "8g", 0.0752, 0.3284, 0.9499], ["Bi", "2a", 0, 0, 0], ["Sb", "2c", 0, 0.5, 0.25], ["Sb", "8g", 0.127, 0.2506, 0.6276]], "relaxed_in": "r²SCAN+rVV10", "starting_structure": "a calculated one from the Alexandria database"}, "ground_state": {"method": "r²SCAN+rVV10", "program": "dft", "energy_above_hull_meV_per_atom": 22, "magnetic_order": "none"}, "notes_on_the_results": {"notes": ["By Löwdin's projections, Bi's p orbital along the axis of Vzz holds 1.32 electrons, and the two across it 1.36 each on average. These counts move charge from anions to cations, so they compare only between sites with like neighbours, and to about 0.03 electron. In our tests an imbalance of under 0.2 electron followed the gradient poorly.", "At Ca1, Ca2, Sb1 and Sb2, a coarser mesh of k-points may change the gradient by up to a quarter, or by 0.04 × 10²¹ V/m² where it is small.", "The remaining notes are on the crystal's structure and ground state.", "The ground state's Fermi level lies about 0.7 eV below a gap of about 1.3 eV, with 2 holes between them for every 14 atoms.", "Spin–orbit coupling takes the ground state's density of states at the Fermi level from 0.69 to 0.49 per eV per atom. So large a change may come from a sharp peak, and is then unreliable."]}, "run_times": {"this_property": ["r²SCAN+rVV10 single point with electric field gradients, 2 runs (14 atoms, 800 eV cutoff): 47 s (6×6×6 k-mesh) and 80 s (500 k-points) on 16 vCPUs (AMD EPYC).", "r²SCAN+rVV10 single point (14 atoms, 6×6×6 k-mesh): 27 s on 16 vCPUs (AMD EPYC).", "Together these used 41 vCPU-minutes."]}}